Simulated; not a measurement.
{"material": "amorphous Sn₆₁Zn₂₄Ga₁₅ oxide", "family": "amorphous oxide semiconductors", "design": {"base": "Sn", "second": "Ga", "second_percent": 15, "third": "Zn", "third_percent": 24, "fourth": null, "fourth_percent": 0}, "nominal_atomic_percent": {"Ga": 5.59, "O": 62.76, "Sn": 22.72, "Zn": 8.94}, "method": "One cell of this glass, which learned potentials quenched from the melt and DFT then relaxed. One cell's values scatter about the glass's. Springs kept the hot anions from pairing. So fast a quench leaves more disorder than a real glass has, and the composition may really crystallise or unmix. VASP then calculated the cells in r²SCAN+rVV10 at one k-point, without spin. A cell counts as relaxed if no force is over 0.15 eV/Å. A learned potential proposes how the ions follow a strain or a field, and directions in which it slides are pinned. That can leave one cell's modulus a fifth too high. The moduli are Voigt's averages, an upper bound. Neighbours are counted within 1.32 times the cation's usual distance to its three nearest anions, and their means are over the cations. The mean bond length averages each kind of bond's median. The formation energy is from the elements' crystals and molecules, whose runs had their own cutoff and k-meshes, with no correction. The electrons' responses are plain r²SCAN's. ε∞ is from our DFT code, by perturbation theory on a 3×3×3 mesh, with the cells as VASP had relaxed them. The ions' part of κ is VASP's, with Born charges from a finite field at one k-point. The spectrum is VASP's, of independent electrons on a 3×3×3 mesh, with the empty bands raised by HSE06's shift. Tauc's line is fitted where α is 30,000 to 200,000 per cm, and no gap is given where it ends well below the cells' lowest transitions. The index is at 633 nm, from our DFT code's ε∞, with that spectrum's dispersion.", "check_against_measurements": {"summary": "Against measurements on dense films and bulk glasses of oxides and oxynitrides, this method's mean error, and its root-mean-square error in a change, were: density 1% low and 5% (45 cases); Young's modulus 18% low and 21% (29 cases); index 1% high and 3% (34 cases); dielectric constant κ 3% low and 37% (76 cases); Tauc gap 13% low and 23% (31 cases, and 1 with no value). Over amorphous materials of all sorts, they were 1% high and 2% for 50 bond lengths, and 1% high and 13% for 53 coordination numbers. No formation energy or thermal conductivity was compared. Those cases had ε∞ from VASP's finite field at one k-point, so the index and κ with our DFT code's ε∞ haven't been compared with measurements.", "properties": {"density": {"bar": "met", "least_change_taken_as_resolved": "12%"}, "Young's modulus": {"bar": "missed, with an error in a change of 21% (23% among films), against a bar of 11% and 64% for predicting no change", "least_change_taken_as_resolved": "26%"}, "refractive index": {"bar": "missed, with an error in a change of 4.1% among films, against a bar of 3.5% and 19% for predicting no change", "least_change_taken_as_resolved": "7%"}, "dielectric constant κ": {"bar": "missed, with an error in a change of 37% (45% among films), against a bar of 15% and 90% for predicting no change", "least_change_taken_as_resolved": "57%"}, "mean bond length": {"bar": "missed, with an error in a change of 2.7% among films, against a bar of 2% and 22% for predicting no change", "least_change_taken_as_resolved": "4%"}, "mean coordination number": {"bar": "missed, with an error in a change of 13% (15% among films), against a bar of 10% and 69% for predicting no change", "least_change_taken_as_resolved": "17%"}}}, "atoms_in_the_cell": {"Ga": 6, "O": 64, "Sn": 23, "Zn": 9}, "density_g_per_cm3": 6.302, "youngs_modulus_gpa": 122.98, "mean_coordination": 5.5, "mean_bond_length_angstrom": 2.039, "formation_energy_ev_per_atom": -1.743, "static_dielectric_constant": 14.258, "refractive_index": 2.13, "bulk_modulus_gpa": 121.625, "shear_modulus_gpa": 46.182, "electronic_dielectric_constant": 4.29, "hse06_gap_between_levels_at_gamma_ev": 1.908, "failures": [], "structure_from_the_learned_potential": {"cubic_cell_side_angstrom": 10.792, "positions_angstrom": {"Ga": [[9.926, 1.034, 2.037], [1.708, 9.115, 8.102], [5.167, 5.648, 8.282], [9.54, 9.681, 4.554], [1.867, 5.971, 8.141], [5.621, 4.066, 4.345]], "O": [[3.673, 9.739, 8.1], [0.133, 6.239, 7.225], [7.802, 3.304, 6.342], [9.408, 0.501, 6.615], [4.117, 5.266, 4.499], [5.01, 3.286, 5.963], [8.747, 10.503, 9.708], [4.015, 0.445, 5.004], [6.716, 0.76, 6.443], [9.529, 9.064, 2.718], [10.486, 2.796, 5.773], [10.77, 5.35, 4.467], [5.411, 8.973, 5.684], [2.177, 7.563, 8.992], [6.123, 10.029, 8.779], [9.445, 0.755, 3.902], [1.865, 8.525, 6.316], [3.558, 2.102, 2.058], [4.593, 1.786, 8.276], [10.604, 8.676, 8.606], [3.819, 6.249, 1.398], [9.153, 6.463, 9.314], [10.218, 2.999, 8.452], [8.541, 5.805, 6.43], [3.525, 8.279, 4.046], [1.051, 5.21, 9.61], [7.677, 8.672, 7.379], [5.37, 7.181, 9.277], [0.362, 10.651, 0.982], [9.004, 6.47, 2.77], [5.274, 3.787, 2.581], [2.309, 3.12, 4.652], [4.358, 8.957, 0.463], [0.507, 7.646, 0.94], [2.521, 10.289, 2.684], [7.624, 9.638, 4.321], [5.218, 6.688, 6.724], [4.254, 3.756, 10.726], [7.53, 1.734, 8.737], [9.066, 3.583, 3.761], [1.639, 2.879, 10.75], [0.589, 9.865, 4.207], [1.805, 0.561, 6.038], [6.576, 1.946, 4.027], [0.724, 1.886, 2.699], [9.704, 2.097, 0.398], [2.303, 5.873, 6.271], [2.159, 2.728, 7.531], [8.177, 0.314, 1.644], [5.633, 10.61, 2.739], [7.103, 2.799, 0.936], [1.515, 4.572, 2.385], [5.834, 0.76, 0.236], [3.066, 0.89, 10.25], [9.828, 8.107, 5.613], [6.645, 5.671, 0.596], [7.301, 8.237, 0.611], [3.537, 4.735, 8.178], [6.642, 5.609, 4.408], [1.052, 0.146, 8.567], [1.106, 7.398, 3.439], [5.844, 7.889, 2.802], [6.307, 4.278, 8.633], [9.898, 5.04, 0.779]], "Sn": [[8.543, 2.026, 5.053], [5.97, 10.728, 4.757], [10.685, 3.705, 10.307], [3.178, 4.136, 6.118], [7.939, 10.636, 7.89], [5.511, 8.488, 7.648], [7.867, 1.263, 10.675], [7.548, 9.226, 2.296], [0.8, 7.006, 5.427], [5.082, 7.098, 4.611], [8.624, 5.511, 4.435], [3.476, 4.335, 1.737], [0.441, 3.427, 3.935], [3.126, 2.803, 9.374], [2.461, 9.78, 4.876], [9.268, 7.427, 7.557], [4.553, 10.467, 9.933], [5.69, 1.813, 2.033], [0.748, 9.137, 2.302], [6.269, 2.628, 7.467], [0.417, 1.518, 7.213], [5.442, 7.221, 0.657], [0.125, 6.097, 2.193]], "Zn": [[0.27, 7.085, 9.891], [3.47, 0.765, 7.04], [10.607, 10.243, 9.913], [1.959, 1.204, 1.057], [8.359, 6.404, 0.273], [9.461, 4.307, 7.251], [4.169, 9.238, 2.387], [6.212, 4.047, 10.601], [2.797, 1.488, 3.722]]}}, "structure_relaxed_by_dft": {"cubic_cell_side_angstrom": 10.785, "positions_angstrom": {"Ga": [[9.919, 1.036, 2.032], [1.704, 9.122, 8.101], [5.169, 5.645, 8.271], [9.542, 9.692, 4.588], [1.885, 5.965, 8.152], [5.633, 4.027, 4.334]], "O": [[3.677, 9.73, 8.076], [0.13, 6.201, 7.227], [7.802, 3.308, 6.346], [9.417, 0.467, 6.6], [4.106, 5.241, 4.477], [5.005, 3.284, 5.976], [8.74, 10.488, 9.709], [4.012, 0.451, 5.007], [6.727, 0.765, 6.432], [9.532, 9.063, 2.732], [10.473, 2.797, 5.775], [10.756, 5.349, 4.478], [5.399, 8.97, 5.67], [2.179, 7.569, 9.003], [6.126, 10.025, 8.759], [9.428, 0.765, 3.897], [1.86, 8.519, 6.317], [3.55, 2.096, 2.058], [4.597, 1.781, 8.282], [10.583, 8.67, 8.583], [3.818, 6.251, 1.386], [9.141, 6.454, 9.319], [10.222, 2.99, 8.447], [8.519, 5.803, 6.422], [3.512, 8.26, 4.042], [1.056, 5.207, 9.625], [7.667, 8.652, 7.364], [5.361, 7.188, 9.26], [0.361, 10.642, 0.987], [8.992, 6.491, 2.765], [5.265, 3.791, 2.558], [2.292, 3.114, 4.66], [4.356, 8.96, 0.455], [0.508, 7.65, 0.934], [2.519, 10.285, 2.672], [7.622, 9.635, 4.328], [5.214, 6.678, 6.702], [4.244, 3.75, 10.719], [7.538, 1.728, 8.73], [9.054, 3.592, 3.753], [1.634, 2.869, 10.754], [0.598, 9.871, 4.21], [1.802, 0.552, 6.048], [6.557, 1.981, 4.027], [0.725, 1.891, 2.707], [9.696, 2.099, 0.396], [2.317, 5.886, 6.26], [2.152, 2.734, 7.527], [8.172, 0.301, 1.637], [5.63, 10.616, 2.74], [7.105, 2.797, 0.946], [1.508, 4.58, 2.386], [5.825, 0.766, 0.225], [3.064, 0.883, 10.241], [9.83, 8.096, 5.619], [6.637, 5.675, 0.594], [7.302, 8.242, 0.605], [3.53, 4.736, 8.175], [6.631, 5.598, 4.392], [1.046, 0.143, 8.574], [1.101, 7.392, 3.44], [5.848, 7.883, 2.801], [6.307, 4.273, 8.634], [9.886, 5.026, 0.794]], "Sn": [[8.528, 2.037, 5.047], [5.966, 10.722, 4.754], [10.679, 3.701, 10.304], [3.177, 4.136, 6.109], [7.946, 10.616, 7.885], [5.508, 8.485, 7.628], [7.858, 1.26, 10.67], [7.558, 9.215, 2.301], [0.803, 6.999, 5.432], [5.066, 7.075, 4.594], [8.612, 5.518, 4.427], [3.465, 4.338, 1.735], [0.436, 3.432, 3.936], [3.116, 2.795, 9.37], [2.468, 9.772, 4.881], [9.255, 7.404, 7.556], [4.554, 10.464, 9.909], [5.669, 1.814, 2.02], [0.747, 9.132, 2.311], [6.273, 2.626, 7.47], [0.419, 1.512, 7.213], [5.439, 7.226, 0.645], [0.122, 6.101, 2.186]], "Zn": [[0.273, 7.088, 9.881], [3.485, 0.777, 7.021], [10.597, 10.216, 9.923], [1.963, 1.183, 1.057], [8.359, 6.404, 0.293], [9.5, 4.306, 7.22], [4.172, 9.234, 2.385], [6.204, 4.045, 10.606], [2.767, 1.482, 3.712]]}}, "run_times": ["r²SCAN response to a field in our DFT code, 4 runs (97 to 102 atoms): 28 to 38 s each on one H100."]}